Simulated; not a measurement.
{"formula": "LaRhIn5", "space_group": "P4/mmm", "property": "plasma frequency and Fermi velocity", "method": {"name": "r²SCAN", "program": "The DFT code and BoltzTraP2 26.3.1", "known_error": "In our tests on 28 metals, its plasma frequencies missed the measured ones by 13% in the median and were mostly too high, most of all in the magnets Fe and FeSn, at 1.7 and 2.6 times the measured."}, "notes": ["BoltzTraP2 interpolated the bands from 300 irreducible k-points. The sums over the Fermi surface are at 300 K, without spin–orbit coupling. The plasma frequency is Drude's, unscreened. All electrons are taken to have one mean free path λ, which isn't calculated. Correlations that make electrons heavier are left out."], "structure": {"cell": {"a": 4.708, "c": 7.628}, "sites": [["La", "1a", 0, 0, 0], ["Rh", "1b", 0, 0, 0.5], ["In", "1c", 0.5, 0.5, 0], ["In", "4i", 0, 0.5, 0.3082]], "relaxed_in": "r²SCAN", "starting_structure": "a calculated one from the Materials Project"}, "values": {"plasma_frequency_eV": 4.71, "rms_fermi_velocity_1e5_m_per_s": 7.9, "resistivity_times_mean_free_path_1e-16_ohm_m2": 18.7, "lowest_plasma_frequency_eV": 3.99, "highest_plasma_frequency_eV": 5.04, "resistivity_times_mean_free_path_along_best_axis_1e-16_ohm_m2": 16.5, "resistivity_times_mean_free_path_along_worst_axis_1e-16_ohm_m2": 25.3}, "ground_state": {"method": "r²SCAN", "program": "dft", "energy_above_hull_meV_per_atom": 0, "magnetic_order": "none"}, "notes_on_the_results": {"notes": ["The plasma frequency is 5.04 eV in the ab plane and 3.99 along c, with a root mean square of 4.71.", "The resistivity times λ is 16.5 × 10⁻¹⁶ Ω m² in the ab plane and 25.3 along c, with a harmonic mean of 18.7."]}, "run_times": {"this_property": ["r²SCAN single point with band energies, 2 runs (7 atoms, 294 k-points): 7 s (bands at 54 k-points) and 10 s (bands at 126 k-points) on 4 vCPUs (AMD EPYC).", "r²SCAN single point with band energies, 3 runs (7 atoms, 294 k-points): from 7 s (bands at 300 k-points) to 15 s (bands at 320 k-points) on 16 vCPUs, summing to 31 s.", "BoltzTraP2, band interpolation and Boltzmann transport, 3 runs (7 atoms, 5 bands): from 4 s (54 irreducible k-points) to 5 s (300 irreducible k-points) on 4 vCPUs (AMD EPYC), summing to 13 s.", "Together these used 10 vCPU-minutes."]}}